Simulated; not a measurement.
{"formula": "Sc7Co2Te2", "space_group": "Imm2", "property": "magnetic moments under pressure", "method": {"name": "r²SCAN, from cells of slightly less and more volume with the shape and atoms relaxed, at 0 K", "program": "dft", "known_error": "In our tests of r²SCAN on three strongly magnetic metals, the net moment's fall with pressure was within 12% of the measured one in two of them, but three times too small in YFe₂, and in 29 crystals whose d ln m/d ln V was 1 or more, another meta-GGA found no magnetic order in half, and typically differed by a factor of two in the rest."}, "notes": ["The values leave out spin–orbit coupling."], "caution": "Some of these results are doubtful; see the notes after them.", "values": {"log_moment_slope_with_log_volume": null, "hydrostatic_bulk_modulus_GPa": null}, "structure": {"cell": {"a": 3.646, "b": 14.533, "c": 8.848}, "sites": [["Sc", "2a", 0, 0, 0], ["Sc", "4d", 0, 0.1361, 0.417], ["Sc", "4d", 0, 0.3134, 0.6262], ["Sc", "4d", 0, 0.3501, 0.2702], ["Co", "4d", 0, 0.2369, 0.9354], ["Te", "2a", 0, 0, 0.6654], ["Te", "2b", 0, 0.5, 0.7638]], "relaxed_in": "r²SCAN", "starting_structure": "a calculated one, made by putting other elements into a structure from the Materials Project or the Crystallography Open Database and relaxing it with the learned potential PET-OMat"}, "ground_state": {"method": "r²SCAN", "program": "dft", "energy_above_hull_meV_per_atom": 30, "magnetic_order": "antiferromagnetic"}, "notes_on_the_results": {"notes": ["Under pressure the cell's shape doesn't follow smoothly, so the numbers that follow may be far off, and don't count as results. With 2% less and more volume (steps of 0.02 in ln V), and the shape and atoms relaxed, in the same magnetic order, the pressure changes by +2.70 and −3.10 GPa, which is a bulk modulus of 145 GPa. Each 1% of volume changes a by 0.14%, b by 1.23% and c by −0.37%. The integral of the spin density's size, which is 0.19 μB per atom, changes by −56.24% when squeezed and by +46.41% when stretched, so d ln m/d ln V is 25.66.", "The remaining notes are on the crystal's structure and ground state.", "DFT often gives a metal weak moments that the real one lacks, so this one's may not be real.", "In its magnetic order, a distortion shifts atoms by up to 0.02 Å, which is averaged out in the structure that is given."]}, "run_times": {"this_property": ["r²SCAN relaxation in a fixed cell, 10 runs (22 atoms, 225 k-points, spin-polarised): from 11 min (5 steps) to 81 min (6 steps) on 16 vCPUs, summing to 4.8 h."]}}